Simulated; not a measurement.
{"formula": "CuRuTeO6", "space_group": "C2/c", "property": "lattice thermal conductivity", "of": {"temperature_K": 300}, "method": {"name": "the phonons' Boltzmann equation with three-phonon, four-phonon and isotope scattering but none by electrons or spins, and wave-like tunnelling between branches, on forces from r²SCAN", "program": "The DFT code, phono3py 4.13 and FourPhonon 1.3, with our own scripts for the force constants", "known_error": "In our test on six metals, against the lattice's part in published calculations that have the electrons' scattering, three came within 15% and three were about 2 to 4 times too high, and four carbides and nitrides that we checked for their high values were 4 to 9 times too high."}, "notes": ["The crystal is taken as perfectly ordered, and any mixing of its elements on one kind of site, as in a solid solution, would usually lower the conductivity, and greatly if their masses differ widely.", "The conductivity is a mean over directions, for the perfect lattice as it is at 0 K, whether or not that survives to this temperature.", "The force constants were fitted to the forces in 20 randomly displaced supercells, without the long-range forces of Born charges, which need a gap.", "The forces are those of the ferromagnetic state that was calculated, at 0 K. Heat that the spins carry is left out, and so is their scattering of phonons. That scattering would lower the lattice's part, above all where the spins are disordered.", "In r²SCAN the crystal has no gap, or one of under 0.1 eV. Heat that electrons carry, which is most of a good metal's, is left out, and so is their scattering of phonons. In our test, InAs, InSb and black phosphorus, whose calculated gaps are under 0.1 eV, came within 13% of their measured conductivities. Cu, TiC and θ-TaN came within 15% of the lattice's part in published calculations that have that scattering, but W was 4 times as high. Al was about 2 to 3.5 times as high as published even without it. TiN, HfN, TaC and NbC, which were checked for their high values, were 4 to 9 times as high as published lattice parts.", "The strongest bonds set the cubic forces' share, which says little of a loosely held atom.", "The carriers' medians are weighted by the heat that each mode carries, and that of the free path needn't be the product of the other two. These medians follow whichever modes still carry the heat, so more scattering can raise them.", "The carriers' speed along a direction is only its part that way, and the figures that name no direction are of the mean.", "Branches are counted from the lowest at each wavevector.", "The phonons' mesh has 350 wavevectors, and a listed mode's share of the heat is that of all its equivalent wavevectors together. The modes nearest Γ also stand for the longer waves that the mesh misses, so their shares, and those of the lowest frequencies, depend on the mesh.", "Tunnelling between branches is in the conductivity, and is left out of the shares of the heat and of the medians.", "An element's sites are numbered in the order in which the structure lists them.", "The heat capacity and the diffusivity too are the vibrations' alone.", "The supercells' electrons are smeared by 0.2 eV, which weakens any anomaly that comes from the Fermi surface.", "Wavevectors q are in the reciprocal axes of the conventional cell.", "The values leave out spin–orbit coupling.", "The remaining notes are on the crystal's structure and ground state.", "r²SCAN binds monovalent Cu in oxides too weakly against divalent Cu and the metal, by about 0.1 eV for each Cu atom in our test against measurement. So it makes Cu₂O unstable against CuO and Cu, though the real one is stable.", "Without a U, r²SCAN can turn an insulating oxide or halide with moments into a metal.", "The magnetic orders were compared without spin–orbit coupling, which is strong on Ru, and can change which is lowest.", "r²SCAN can give a metal moments that are too large, or that the real one lacks, and can choose the wrong order."], "structure": {"cell": {"a": 5.215, "b": 8.728, "c": 8.913, "beta": 94.05}, "sites": [["Cu", "4a", 0, 0, 0], ["Ru", "4e", 0, 0.3294, 0.25], ["Te", "4e", 0, 0.6646, 0.25], ["O", "8f", 0.1331, 0.4979, 0.134], ["O", "8f", 0.1629, 0.1793, 0.6317], ["O", "8f", 0.1684, 0.1706, 0.1306]], "relaxed_in": "r²SCAN", "starting_structure": "a calculated one from the Alexandria database"}, "values": {"conductivity_W_per_m_K": 5.5, "conductivity_by_axis_W_per_m_K": {"a": 6.3, "b": 6.5, "c": 3.4}, "principal_conductivities_W_per_m_K": [3.2, 6.5, 6.7], "isotopically_pure_conductivity_W_per_m_K": 5.5, "conductivity_in_100_nm_grains_W_per_m_K": 4.0, "conductivity_by_axis_within_one_100_nm_grain_W_per_m_K": {"a": 4.6, "b": 4.7, "c": 2.6}, "frequency_below_which_heat_is_carried_in_100_nm_grains_cm-1": {"50%": 76, "90%": 249}, "percent_of_heat_by_the_lowest_three_branches_in_100_nm_grains": 49, "lattice_thermal_diffusivity_mm2_per_s": 2.0, "isochoric_heat_capacity_MJ_per_m3_K": 2.8, "heat_carriers": {"median_free_path_nm": 25, "median_speed_km_per_s": 3.1, "median_lifetime_ps": 7.6, "percent_of_heat_capacity_that_carries_half_the_heat": 1.0}, "heat_carriers_along_the_best_direction": {"median_speed_km_per_s": 2.5, "median_lifetime_ps": 8.5, "percent_of_heat_capacity_that_carries_half_the_heat": 0.61}, "heat_carriers_along_the_worst_direction": {"median_speed_km_per_s": 1.7, "median_lifetime_ps": 8.1, "percent_of_heat_capacity_that_carries_half_the_heat": 0.55}, "frequency_below_which_heat_is_carried_cm-1": {"50%": 65, "90%": 210}, "percent_of_heat_by_frequency_cm-1": {"0 to 50": 31, "50 to 100": 44, "100 to 150": 12, "150 to 200": 3, "200 to 250": 3, "250 to 300": 3, "over 300": 4}, "percent_of_heat_by_branch": {"1": 15, "2": 29, "3": 13, "4": 13, "5": 7, "6": 2, "7 to 54": 22}, "modes_that_carry_the_most_heat": [{"branch": 2, "at": "q = (0, 1/5, 0)", "equivalent_wavevectors": 2, "frequency_cm-1": 26, "speed_km_per_s": 3.3, "lifetime_ps": 110, "percent_of_heat": 4.5}, {"branch": 2, "at": "q = (1/7, 1/5, 0)", "equivalent_wavevectors": 4, "frequency_cm-1": 42, "speed_km_per_s": 3.4, "lifetime_ps": 37, "percent_of_heat": 3.2}, {"branch": 2, "at": "q = (0, 1/5, 1/5)", "equivalent_wavevectors": 4, "frequency_cm-1": 35, "speed_km_per_s": 4.0, "lifetime_ps": 23, "percent_of_heat": 2.6}, {"branch": 1, "at": "q = (0, 1/5, 1/5)", "equivalent_wavevectors": 4, "frequency_cm-1": 29, "speed_km_per_s": 3.6, "lifetime_ps": 29, "percent_of_heat": 2.6}, {"branch": 3, "at": "q = (0, 1/5, 0)", "equivalent_wavevectors": 2, "frequency_cm-1": 51, "speed_km_per_s": 6.7, "lifetime_ps": 14, "percent_of_heat": 2.4}, {"branch": 4, "at": "q = (1/7, 0, 0)", "equivalent_wavevectors": 2, "frequency_cm-1": 60, "speed_km_per_s": 6.0, "lifetime_ps": 13, "percent_of_heat": 2.4}, {"branch": 4, "at": "q = (1/7, 1/5, 0)", "equivalent_wavevectors": 4, "frequency_cm-1": 76, "speed_km_per_s": 5.7, "lifetime_ps": 9.7, "percent_of_heat": 2.4}, {"branch": 2, "at": "q = (1/7, 0, 0)", "equivalent_wavevectors": 2, "frequency_cm-1": 29, "speed_km_per_s": 3.3, "lifetime_ps": 43, "percent_of_heat": 2.3}], "heat_capacity_weighted_anharmonic_linewidth_percent_of_frequency": 2.1, "cubic_forces_at_classical_thermal_displacements_percent_of_harmonic": 15, "four_phonon_percent_of_heat_carrying_phonons_scattering": 11, "tunnelling_percent_of_conductivity": 6}, "ground_state": {"method": "r²SCAN", "program": "dft", "energy_above_hull_meV_per_atom": 72, "magnetic_order": "ferromagnetic"}, "notes_on_the_results": {"notes": ["The direction of the lowest principal value lies 14° from c.", "The conductivity would be 13% higher without four-phonon scattering, and 1% lower in the relaxation-time approximation.", "Our own correction for the longest sound waves, which phono3py's mesh samples poorly, gives 13% of the conductivity.", "The grains' walls are taken to scatter every phonon. The conductivity in grains includes 0.35 W/(m K) of tunnelling, which was calculated again with the walls' scattering added to the modes' widths. The values by axis within one grain include tunnelling.", "Tunnelling isn't calculated again for the mean values without four-phonon scattering and with one isotope of each element, but is held at 0.35 W/(m K).", "By the fitted force constants, the lowest optical mode at Γ is 48 cm⁻¹, moving the atoms mostly along b, with 39% of its kinetic energy on Te, 31% on Ru and 30% on O (11% on O2); and the lowest mode of the waves that double the cell, at q = (0, 0, 1/2), is 29 cm⁻¹, moving the atoms mostly along b, with 35% of its kinetic energy on Te, 28% on Ru, 26% on O and 11% on Cu. Under 40 cm⁻¹ the fit can be off by tens of cm⁻¹, and can hide a weak instability. A mode can be low because its atoms are heavy, so these shares needn't show which atom is held most loosely.", "A separate calculation of its harmonic spectrum, by frozen waves, found no imaginary mode at its own wavevectors.", "The remaining notes are on the crystal's structure and ground state.", "The crystal's relaxation began in space group P-31c with 18 atoms in the primitive cell, and didn't keep that symmetry."]}, "run_times": {"this_property": ["Drawing of randomly displaced supercells: 7 s on 4 vCPUs (AMD EPYC).", "r²SCAN single point, 16 runs (spin-polarised): from 6.2 min (360 atoms, 2×2×2 k-mesh) to 35 min (360 atoms, 18 k-points) on 32 vCPUs, summing to 3.7 h.", "r²SCAN single point, 8 runs (spin-polarised): from 5.8 min (288 atoms, 6 k-points) to 14 min (288 atoms, 2×2×2 k-mesh) on 16 vCPUs, summing to 75 min.", "phono3py and FourPhonon, phonon Boltzmann transport with three-phonon scattering and randomly sampled four-phonon processes, after a fit of force constants to given forces (18 atoms, 350 three-phonon q-points): 4.4 min on 16 vCPUs (AMD EPYC).", "Together these used 139 vCPU-hours."]}}